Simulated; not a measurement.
{"formula": "CrCo2Ir", "space_group": "Cmcm", "property": "optical response and colour of a metal", "method": {"name": "r²SCAN", "program": "dft", "known_error": "In our tests on 21 metals, its reflectance near 633 nm missed the measured one by 4 percentage points in the median, but by 19 to 28 in copper, TiN and AuAl₂, and in an earlier test by 38 in VN."}, "notes": ["The spectrum is that of independent particles, without local fields or spin–orbit coupling. The free electrons' damping isn't calculated, but taken as 0.1 eV. The transitions between bands are smeared by 0.1 eV, and their lifetimes, which would smooth peaks and dips, are left out.", "A reflectance is a flat surface's at normal incidence, and the colour is that of its mirror reflection in daylight. They and ε are means over polarisations. The film is free-standing and has that mean ε, and the sunlight is AM1.5G. The sphere is far smaller than the wavelength, and a value for a range is a mean over photon energy.", "These are the figures of the magnetic order that is given, and can change much with that order. The plasma energy and colour can be far off if the moments are false.", "The lowest plasmon is taken as the first energy at which ε₁ rises through zero with an ε₂ under 2, or under 5 if that zero is sharp.", "The remaining notes are on the crystal's structure and ground state.", "r²SCAN puts the magnetic metals Cr, Fe and Co too low in energy beside many of their compounds, so one that has been made can seem unstable, most of all where that element is among its competing phases.", "r²SCAN can give a metal moments that are too large, or that the real one lacks, and can choose the wrong order."], "structure": {"cell": {"a": 5.167, "b": 9.026, "c": 4.169}, "sites": [["Cr", "4c", 0, 0.1682, 0.25], ["Co", "8g", 0.2483, 0.9219, 0.25], ["Ir", "4c", 0, 0.665, 0.25]], "relaxed_in": "r²SCAN", "starting_structure": "a calculated one from the Open Quantum Materials Database"}, "values": {"unscreened_plasma_energy_of_free_electrons_eV": 3.93, "least_unscreened_plasma_energy_over_polarisations_eV": 3.57, "polarisation_of_plasmon_and_onset": "along c", "lowest_plasmon_eV": null, "interband_onset_eV": null, "reflectance_percent": {"450 nm": 69, "550 nm": 68, "633 nm": 67, "650 nm": 67}, "permittivity_at_633_nm": {"ε1": -2.4, "ε2": 47}, "interband_ε2": {"0.5 eV": 66, "0.75 eV": 40, "1 eV": 42, "1.25 eV": 49, "1.5 eV": 58, "2 eV": 46, "3 eV": 22, "5 eV": 7.6}, "plasmonic_quality_−ε1/ε2_at_633_nm": 0.05, "colour_CIELAB": {"L*": 86, "a*": 0, "b*": -1, "C*": 1}, "sunlight_absorbed_by_an_opaque_piece_percent": 33, "daylight_through_a_10_nm_film_percent": 9, "width_of_hyperbolic_range_eV": 0.0, "absorption_of_a_small_sphere_in_water_um2_per_um3": {"400 to 700 nm": 7.6, "700 to 1350 nm": 2.2}, "mean_interband_ε2_from_800_to_2500_nm": 48}, "ground_state": {"method": "r²SCAN", "program": "dft", "energy_above_hull_meV_per_atom": 79, "magnetic_order": "ferrimagnetic"}, "notes_on_the_results": {"notes": ["The free electrons' plasma energy is 3.93 eV (3.6 along a, 3.7 along b and 4.4 along c). The plasmon is given for light polarised along c, where the crystal conducts best. That polarisation's ε₁ first rises through zero at 1.04 eV, but with an ε₂ of 51 that is too damped to count as a plasmon. That polarisation has no plasmon up to 24 eV.", "Up to 8 eV, the mean ε₂ of the transitions between bands has a local peak of 58 at 1.5 eV. For light polarised along c, the ε₂ of the transitions between bands is already over 1 at 0.3 eV, the lowest energy that is looked at, so no onset is given.", "At 633 nm, by axis, ε is 2.5 + 53i along a, −2.9 + 53i along b and −6.9 + 37i along c. Depending on the polarisation, it reflects 67% along a, 69% along b and 66% along c, a contrast of 3 points.", "The absorption of a small sphere of it in water has no strong, clear peak between 0.5 and 5 eV, but rises to 61 μm² per μm³ by 5 eV. The sphere's plasmon needs ε₁ near −3.5 and a small ε₂.", "From 1.49 eV to 2.03 eV, ε₁ is negative for one polarisation and positive for another, and that is the widest of several such stretches. But to count as hyperbolic it has to be larger in size than ε₂ in both, and no such range is 0.05 eV wide. Within that stretch it comes nearest at 1.74 eV, where ε is 12 + 59i along a, 5.2 + 57i along b and −8.4 + 45i along c."]}, "run_times": {"this_property": ["r²SCAN single point with independent-particle optics (8 atoms, 864 k-points, 140 bands, k·p interpolation between the k-points, spin-polarised): 1.7 min on 16 vCPUs (Intel Xeon)."]}}